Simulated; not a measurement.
{"formula": "Cs2TlMn2Cl7", "space_group": "I4/mmm", "property": "band gap", "method": {"name": "HSE06, without phonons or spin–orbit coupling, but for the values that name the coupling", "program": "dft", "known_error": "In our tests on 44 magnetic insulators of 3d metals, HSE06 missed the measured gap, mostly an edge of absorption, by 0.7 eV on average, and was usually too wide."}, "notes": ["Whether the gap is direct is judged in the zone of the magnetic cell, which is twice as large as the crystal's primitive cell and folds its bands.", "Excitations within a partly filled d shell can absorb light far below this gap.", "That is with the moments along c, and is only an estimate, since a magnet's band edges may be other states in the two methods.", "The remaining notes are on the crystal's structure and ground state.", "r²SCAN+U+rVV10 can choose the wrong magnetic order, or give one to a crystal that really has none."], "structure": {"cell": {"a": 5.053, "c": 26.654}, "sites": [["Cs", "4e", 0, 0, 0.1816], ["Tl", "2a", 0, 0, 0], ["Mn", "4e", 0, 0, 0.4056], ["Cl", "2b", 0, 0, 0.5], ["Cl", "4e", 0, 0, 0.3115], ["Cl", "8g", 0, 0.5, 0.0902]], "relaxed_in": "r²SCAN+U+rVV10 (U = 1.7 eV on Mn)", "starting_structure": "a calculated one from the Alexandria database"}, "values": {"band_gap_eV": 5.45, "gap_type": "indirect", "least_direct_gap_eV": 5.5, "band_gap_with_spin_orbit_eV": 5.08, "sizes_of_the_largest_moments_within_atomic_spheres_μB": {"Mn": 4.46}}, "ground_state": {"method": "r²SCAN+U+rVV10", "program": "dft", "energy_above_hull_meV_per_atom": 24, "band_gap_eV": 4.7, "band_gap_with_spin_orbit_eV": 4.33, "magnetic_order": "antiferromagnetic"}, "notes_on_the_results": {"notes": ["The gap with spin–orbit coupling is HSE06's, less the 0.37 eV that the coupling takes from the gap in r²SCAN+U+rVV10 on this structure."]}, "run_times": {"this_property": ["HSE06 single point with band energies (24 atoms, 15 k-points, bands at 9 k-points, spin-polarised): 79 s on 32 vCPUs (Intel Xeon)."]}}